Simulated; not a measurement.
{"title": "SiH₂ leaving (*Ge)₂(*GeH)SiH, with its neighbour's H, on Si₀.₅Ge₀.₅(100)-(2×1), with one H on each dimer atom, at site 4", "sort": "elimination of a divalent product", "process": "chemical etching, by neutral molecules or atoms in a vacuum, with no ions, light or solvent", "equation": "(*Ge)₂(*GeH)SiH → the surface without it + SiH₂(g)", "notation": "A star marks an atom that is bound to the rest of the solid, a dot a dangling bond, and (g) one molecule or atom in the gas.", "surface": "Si₀.₅Ge₀.₅(100)-(2×1), with one H on each dimer atom.", "series": [{"series": "A surface atom takes its neighbour's end group and leaves with two (the atom's end groups: H; the atom's bonds to the solid: 3; the group that moves: H)", "what_changes": "the surface and its site", "here": "Si₀.₅Ge₀.₅(100)-(2×1), with one H on each dimer atom; site 4; (*Ge)₂(*GeH)SiH"}], "method": {"slab": "The slab was cut from the bulk crystal, with 7 atomic layers and an H-capped back. The lowest 2 layers and their H are held. For this record DFT relaxed all but the 32 held atoms of the slab's 80 (Ge₂₈Si₂₈H₂₄), in a periodic cell of 11.07 by 11.07 Å at 90° (1.22 nm²) that is 25 Å high. The cell's sides and the held atoms' places were set beforehand, with our DFT code, another plane-wave PAW code.", "dft": "Plane-wave PAW DFT in VASP 6.6.1, with a cutoff of 500 eV, a 2×2 mesh of k-points shifted from Γ by 0.5 and 0.5 of a step, Gaussian smearing of 0.01 eV and a dipole correction. Each gas is one molecule in a box, at the same cutoff. The PAW datasets are VASP's Ge_GW, Ge_d, H_GW and Si, whose projectors are applied in real space on slabs. Of an element's two, the one with the d shell as valence is for its atoms in the bonds that the search named, those that leave, those bound to N, O or F before the step, and a gas's. Structures were converged on r²SCAN+rVV10's own forces, to 0.03 eV/Å unless a doubt says otherwise, by our optimiser, in which a learned potential only chooses the next point. Each energy is then a single point from a fresh start, with its total moment held at a whole number. Where a closed shell on a slab had orbitals that polarise easily, or a narrow gap, a start with opposed moments was tried too, and a triplet if that won, if the gap was narrow or, in r²SCAN+rVV10, if one atom had filled and empty levels close together. A molecule with a small gap was tried at other total moments. Other methods began from r²SCAN+rVV10's moments, and on a slab kept an open shell's total. The lowest state is given, and that search can miss a lower one. The values in HSE06-D3(BJ), rev-vdW-DF2 and RPBE are such single points on r²SCAN+rVV10's structures, and not those methods' own minima or saddles. RPBE has no dispersion term, so can put a state that dispersion binds, as it does a large adsorbed molecule, far too high. Short launches in RPBE start each run, seed its spins, and print the charges of r²SCAN+rVV10's orbitals, which they then hold still. Their energies and forces, of which VASP can warn, aren't used. HSE06's exact exchange is on VASP's coarser grid (PRECFOCK = Fast), which by an estimate puts about 1% of such cases off by 0.02 to 0.05 eV, or over 10% of a small value.", "search": "Paths were searched with the potential PET-MAD (PET-MAD-S 1.6, learned from r²SCAN without spin), with D3(BJ) added. From 3 choices of reacting atoms it relaxed 285 poses with the bonds half made, tried to climb from 10 of them to saddles, and drove the bonds from 30 other starts, and found 26 paths, repeats included. The choices were of these sorts: directly; with the two other neighbours drawn together; with the giver drawn towards the vacancy. 8 of the lowest paths were then tried in DFT. The record gives the lowest, preferring those without side reactions. Each saddle has a negative curvature in DFT, and was followed down on both sides. A lower path, or another reaction altogether, may exist. Beside those counts, a second search from 26 new starts, with another learned potential, offered DFT no further path. The lowest product was also sought by a second search, from new starts.", "zero_point_terms": "They are harmonic, from the vibrations of 16 atoms at and around the reacting bonds, with all the others held. DFT's are from central differences of 0.03 Å, which soften the turning of an X–H, so that a free H₂'s or HF's reads up to about 200i cm⁻¹. "}, "known_errors": ["Against seven measured activation energies of eliminations from silanes, halodisilanes and germanes in the gas, r²SCAN+rVV10 with zero-point terms was off by 0.18 eV on average (8%), and missed our mark on the changes between like reactions (0.28 eV off, or about 100% of their mean size). On those molecules ωB97M-V (7%) and CCSD(T) (5%) met our marks. Taking SiF₂, SiCl₂, GeCl₂ or GeBr₂ out of a whole dimer on a perfect (100) terrace needed about twice the energy that their measured desorption temperatures imply (2.1 eV or 93% more, for an assumed prefactor of 10¹⁴ per second), which missed our mark, so a real face probably loses them by another route. These checks, and any counts of repeated searches, are from calculations in our DFT code, another code. The quickest 26 of 28 steps that were searched afresh in both codes had the same sort of outcome, though in one a search found only a part of the path. Their r²SCAN+rVV10 barriers and other energies differed by a mean 0.018 eV (under 2%), and by at most 0.05 eV but for two reaction energies (0.13 and 0.28 eV), whose searches probably found different products. The other 2 weren't compared.", "In a random 44 steps with a whole barrier, a harder search from another seed moved that by a mean 0.04 eV (3%), and lowered no highest saddle by over 0.05 eV, but in two it found only a barrier 0.3 or 0.5 eV (5 or 48%) higher. Of eight with a partial or stray path, it lowered one by 1.05 eV (75% of those barriers' mean). Of 11 with no barrier, it gave a saddle in one. ", "Energies are electronic ones, extrapolated to no smearing, with no zero-point, thermal or entropy terms and no spin–orbit coupling. They hold for this slab and coverage, and the slab's size wasn't varied for this case."], "doubts": ["This takes an atom from a perfect terrace, and leaves its neighbour stranded beside the vacancy. On a real face that neighbour can move away, and atoms at steps and defects can leave first, which weren't calculated.", "The alloy is one random arrangement, with each layer half Ge and every dimer Si–Ge, whereas Ge gathers at a real face."], "reacting_bonds": {"mechanism_searched": "The reacting Si atom takes H from a neighbour to which it's bonded, and parts from all three of its neighbours.", "site_and_mechanism": "with the giver drawn towards the vacancy", "bonds_to_form": ["Si53–H74"], "bonds_to_break": ["Ge50–H74", "Si53–Ge45", "Si53–Ge46", "Si53–Ge50"], "pairs_that_the_search_drew_together": ["Ge50–Ge45", "Ge50–Ge46"]}, "outcome": "Two saddles were found on the path. After that the new bonds are made, but what leaves had to be dragged off, and fell back when it was let go, so the path's end is no minimum. The path's end lies 0.85 eV above saddle 1, so the whole step needs more than its barrier. The step's largest rise is from the surface before the step to the products apart.", "values": [{"quantity": "barrier, for a part of the step", "definition": "The energy of saddle 1 less that of the surface before the step. It's the path's largest rise from a minimum to a later saddle.", "eV": {"r²SCAN+rVV10": 3.63, "HSE06-D3(BJ)": 3.66, "rev-vdW-DF2": 3.08, "RPBE": 3.07}, "agreement": "The slab's 3 methods with dispersion span 0.58 eV, or 16% of r²SCAN+rVV10's value.", "zero_point_term_to_add_eV": {"r²SCAN+rVV10": -0.13}}, {"quantity": "largest rise", "definition": "Each method's own largest rise from one state to a later one, between the reactants and the products, among the states that it calculated. In r²SCAN+rVV10 it's from the surface before the step to the products apart.", "eV": {"r²SCAN+rVV10": 5.71, "HSE06-D3(BJ)": 5.77, "rev-vdW-DF2": 4.87, "RPBE": 4.31}, "agreement": "The slab's 3 methods with dispersion span 0.90 eV, or 16% of r²SCAN+rVV10's value.", "zero_point_term_to_add_eV": {"r²SCAN+rVV10": -0.2}}, {"quantity": "reaction energy", "definition": "The energy of the products apart less that of the surface before the step. It's negative where the step releases energy. The surface after is the lowest of 4 relaxed forms.", "eV": {"r²SCAN+rVV10": 5.71, "HSE06-D3(BJ)": 5.77, "rev-vdW-DF2": 4.87, "RPBE": 4.31}, "agreement": "The slab's 3 methods with dispersion agree on the sign, and span 0.90 eV, or 16% of r²SCAN+rVV10's value. RPBE, without dispersion, has the same sign as r²SCAN+rVV10.", "zero_point_term_to_add_eV": {"r²SCAN+rVV10": -0.2}}], "notes": ["Where two minima follow each other on the path, the saddle between them wasn't located. They can differ in conformation or in bonding.", "A separate search over sites and conformers found no product of this equation alone that lies more than 0.05 eV below this path's.", "No rate is given, since the barrier or the vibrations that were calculated don't support one."], "states": {"about": "All of these are r²SCAN+rVV10's, unless a key names another method. An atom's number is its place in the cell, and a bonded neighbour is any atom within about 1.3 times the sum of the covalent radii, which at a saddle can be a mere contact. Energies count from the surface before the step, with any arriving gas far away. An imaginary wavenumber is from DFT's curvature along a direction that the optimiser's model gave, so its size is roughly a lower limit. Stiff vibrations are the harmonic ones above 1300 cm⁻¹, of the atoms around the reacting bonds alone. A slab's gap and edges are those of the whole thin slab at its k-points, surface states and underside included, so they aren't the material's own. Those points omit Γ, so they can overstate even the slab's gap, and serve only to compare states. Where a molecule has no bound empty level, its LUMO is a state of its box. The dipole is the whole cell's, and is positive where its positive end is on top. Bader's charges are left out where their basins were doubtful, and on a slab with covalent bonds between like atoms, where their signs can mislead. Hirshfeld's are on another scale, and are usually several times smaller. ", "in_order": [{"state": "the surface before the step", "is": "a minimum", "energy_eV": 0.0, "lengths_Å": {"Si53–H74": 3.32, "Ge50–H74": 1.54, "Si53–Ge45": 2.39, "Si53–Ge46": 2.38, "Si53–Ge50": 2.45, "Ge50–Ge45": 3.86, "Ge50–Ge46": 3.83}, "stiff_vibrations_per_cm": [2062, 2078, 2082, 2160], "bonded_neighbours_Å": {"Ge45": "Si53 2.39, Si37 2.40, Si40 2.44, Ge52 2.45", "Ge46": "Si53 2.38, Ge38 2.44, Ge54 2.44, Ge33 2.46", "Ge50": "H74 1.54, Si47 2.40, Si42 2.41, Si53 2.45", "Si53": "H77 1.49, Ge46 2.38, Ge45 2.39, Ge50 2.45", "H74": "Ge50 1.54"}, "hirshfeld_charges_e": {"Ge45": -0.01, "Ge46": -0.01, "Ge50": 0.05, "Si53": 0.08, "H74": -0.06}, "gap_eV": {"r²SCAN+rVV10": 1.68, "HSE06-D3(BJ)": 2.07}, "band_edges_from_the_vacuum_eV": {"r²SCAN+rVV10": {"highest_filled": -5.06, "lowest_empty": -3.38}, "HSE06-D3(BJ)": {"highest_filled": -5.27, "lowest_empty": -3.2}}, "dipole_e_Å": 0.01}, {"state": "the path's start", "is": "a minimum", "energy_eV": 0.0, "lengths_Å": {"Si53–H74": 3.32, "Ge50–H74": 1.54, "Si53–Ge45": 2.39, "Si53–Ge46": 2.38, "Si53–Ge50": 2.45, "Ge50–Ge45": 3.86, "Ge50–Ge46": 3.83}}, {"state": "saddle 1", "is": "a saddle", "energy_eV": 3.63, "lengths_Å": {"Si53–H74": 1.82, "Ge50–H74": 1.75, "Si53–Ge45": 3.34, "Si53–Ge46": 3.66, "Si53–Ge50": 2.29, "Ge50–Ge45": 3.8, "Ge50–Ge46": 3.79}, "angles_deg": {"Ge50–H74–Si53": 80, "Ge45–Si53–H74": 127, "Ge46–Si53–H74": 117, "Ge50–Si53–H74": 49}, "stiff_vibrations_per_cm": [1377, 2002, 2072, 2079], "bonded_neighbours_Å": {"Ge45": "Si37 2.43, Si40 2.47, Ge52 2.55", "Ge46": "Ge38 2.45, Ge33 2.47, Ge54 2.56", "Ge50": "H74 1.75, Si53 2.29, Si47 2.36, Si42 2.36", "Si53": "H77 1.52, H74 1.82, Ge50 2.29", "H74": "Ge50 1.75, Si53 1.82"}, "hirshfeld_charges_e": {"Ge45": 0.02, "Ge46": 0.03, "Ge50": 0.04, "Si53": 0.04, "H74": -0.05}, "gap_eV": {"r²SCAN+rVV10": 0.76, "HSE06-D3(BJ)": 1.09}, "dipole_e_Å": -0.14}, {"state": "intermediate 1", "is": "a minimum", "energy_eV": 3.52, "lengths_Å": {"Si53–H74": 1.69, "Ge50–H74": 1.81, "Si53–Ge45": 5.0, "Si53–Ge46": 5.1, "Si53–Ge50": 2.32, "Ge50–Ge45": 3.96, "Ge50–Ge46": 3.92}}, {"state": "saddle 2", "is": "a saddle", "energy_eV": 3.56, "lengths_Å": {"Si53–H74": 1.58, "Ge50–H74": 2.12, "Si53–Ge45": 4.51, "Si53–Ge46": 4.7, "Si53–Ge50": 2.3, "Ge50–Ge45": 3.93, "Ge50–Ge46": 3.89}, "angles_deg": {"Ge50–H74–Si53": 76, "Ge45–Si53–H74": 110, "Ge46–Si53–H74": 118, "Ge50–Si53–H74": 63}, "imaginary_wavenumber_per_cm": 339, "stiff_vibrations_per_cm": [1755, 2024, 2071, 2084], "bonded_neighbours_Å": {"Ge45": "Si37 2.42, Si40 2.46, Ge52 2.56", "Ge46": "Ge38 2.45, Ge33 2.47, Ge54 2.58", "Ge50": "Si53 2.30, Si47 2.39, Si42 2.40", "Si53": "H77 1.52, H74 1.58, Ge50 2.30", "H74": "Si53 1.58"}, "hirshfeld_charges_e": {"Ge45": 0.01, "Ge46": 0.02, "Ge50": 0.1, "Si53": 0.01, "H74": -0.07}, "gap_eV": {"r²SCAN+rVV10": 0.74, "HSE06-D3(BJ)": 1.07}, "dipole_e_Å": -0.25}, {"state": "intermediate 2", "is": "a minimum", "energy_eV": 1.6, "lengths_Å": {"Si53–H74": 1.62, "Ge50–H74": 3.56, "Si53–Ge45": 3.15, "Si53–Ge46": 2.39, "Si53–Ge50": 2.45, "Ge50–Ge45": 4.49, "Ge50–Ge46": 4.18}, "other_bonds_since_the_reactants": "Ge45–H74 formed"}, {"state": "the path's end", "is": "no minimum, but the point to which the atoms were dragged", "energy_eV": 4.48, "lengths_Å": {"Si53–H74": 1.63, "Ge50–H74": 3.06, "Si53–Ge45": 3.43, "Si53–Ge46": 3.07, "Si53–Ge50": 3.74, "Ge50–Ge45": 3.35, "Ge50–Ge46": 3.16}, "other_bonds_since_the_reactants": "Ge45–H74 formed"}, {"state": "the surface after the step", "is": "a minimum", "lengths_Å": {"Ge50–Ge45": 3.58, "Ge50–Ge46": 3.53}, "stiff_vibrations_per_cm": [2066, 2068], "bonded_neighbours_Å": {"Ge45": "Si37 2.41, Si40 2.46, Ge52 2.55", "Ge46": "Ge38 2.44, Ge33 2.48, Ge54 2.57", "Ge50": "Si47 2.43, Si42 2.45"}, "hirshfeld_charges_e": {"Ge45": 0.01, "Ge46": 0.01, "Ge50": 0.08}, "gap_eV": {"r²SCAN+rVV10": 0.64, "HSE06-D3(BJ)": 0.95}, "band_edges_from_the_vacuum_eV": {"r²SCAN+rVV10": {"highest_filled": -5.12, "lowest_empty": -4.48}, "HSE06-D3(BJ)": {"highest_filled": -5.25, "lowest_empty": -4.31}}, "dipole_e_Å": -0.05}, {"state": "the leaving gas", "is": "a molecule of SiH₂", "lengths_Å": {"Si53–H74": 1.52}, "stiff_vibrations_per_cm": [2037, 2038], "bonded_neighbours_Å": {"Si53": "H77 1.52, H74 1.52", "H74": "Si53 1.52"}, "hirshfeld_charges_e": {"Si53": 0.22, "H74": -0.11}, "homo_lumo_gap_eV": {"r²SCAN+rVV10": 2.24, "HSE06-D3(BJ)": 3.01}}]}, "structures": {"about": "Positions in Å of the reacting groups and the atoms that hold them, with the vacuum along +z. The minima and saddles are r²SCAN+rVV10's. The slab is periodic in its plane, so two bonded atoms may be printed a cell apart.", "the path's start": "Ge33 13.79 5.49 12.62; Si37 8.28 5.54 12.37; Ge38 11.05 8.33 12.37; Si40 11.10 2.76 12.59; Si42 6.99 6.84 13.85; Ge45 9.63 4.23 13.86; Ge46 12.35 6.98 13.93; Si47 9.78 9.61 13.93; Ge50 8.80 7.78 15.13; Ge52 7.77 3.32 15.17; Si53 10.52 6.05 15.14; Ge54 13.33 8.87 15.13; H74 8.37 8.15 16.56; H77 10.88 5.65 16.53", "saddle 1": "Ge33 13.80 5.46 12.61; Si37 8.35 5.60 12.42; Ge38 11.00 8.26 12.40; Si40 11.14 2.78 12.59; Si42 6.91 6.88 13.82; Ge45 9.91 4.47 13.90; Ge46 12.12 6.70 13.92; Si47 9.76 9.71 13.88; Ge50 8.69 7.91 14.97; Ge52 7.95 3.45 15.17; Si53 9.57 6.50 16.55; Ge54 13.20 8.69 15.11; H74 8.42 7.89 16.70; H77 10.74 7.44 16.80", "saddle 2": "Ge33 13.78 5.46 12.62; Si37 8.35 5.59 12.39; Ge38 10.99 8.25 12.39; Si40 11.14 2.78 12.59; Si42 6.97 6.89 13.82; Ge45 9.91 4.49 13.87; Ge46 12.08 6.68 13.92; Si47 9.74 9.66 13.89; Ge50 8.63 7.97 15.17; Ge52 7.95 3.49 15.18; Si53 8.87 7.20 17.32; Ge54 13.17 8.69 15.12; H74 7.56 8.02 17.00; H77 9.73 8.41 17.63", "the surface after the step": "Ge33 13.79 5.45 12.62; Si37 8.34 5.59 12.39; Ge38 10.99 8.27 12.38; Si40 11.15 2.78 12.58; Si42 7.04 6.93 13.87; Ge45 9.89 4.47 13.86; Ge46 12.10 6.72 13.91; Si47 9.68 9.58 13.94; Ge50 8.96 7.65 15.22; Ge52 7.94 3.47 15.16; Ge54 13.18 8.71 15.11"}, "run_times": ["search for the step's paths with the learned potential PET-MAD and D3(BJ), 2 runs (80 atoms): 1,749 to 2,910 s each on 16 vCPUs (AMD EPYC).", "starts for a second search with the learned potential PET-MAD and D3(BJ), 2 runs (80 atoms): 143 to 215 s each on 8 vCPUs (AMD EPYC, Intel Xeon).", "searches for saddles and their ends with a learned potential, and not DFT, 2 runs (80 atoms): 31 to 32 s each on one shared H100.", "r²SCAN+rVV10 relaxation in VASP, with the learned potential PET-MAD choosing the steps, 7 runs (77 to 80 atoms): 317 to 961 s each on 32 vCPUs (AMD EPYC, Intel Xeon).", "r²SCAN+rVV10 single point in VASP, after a rough start in RPBE, 14 runs (77 to 80 atoms): 284 to 2,450 s each on 32 vCPUs (AMD EPYC, Intel Xeon).", "r²SCAN+rVV10 search for saddles and their ends in VASP, with the learned potential PET-MAD choosing the steps, 2 runs (80 atoms): 85,450 to 86,759 s each on 32 vCPUs (AMD EPYC).", "search for the lowest product with the learned potential PET-MAD and D3(BJ) (80 atoms): 119 s on 16 vCPUs (AMD EPYC).", "first guesses at the step's saddles with the learned potential PET-MAD and D3(BJ) (80 atoms): 182 s on 16 vCPUs (AMD EPYC).", "relaxations with a learned potential, and not DFT (77 atoms): 11 s on one shared H100.", "checks of the proposed structures with the learned potential PET-MAD and D3(BJ) (80 atoms): 18 s on 8 vCPUs (Intel Xeon).", "r²SCAN+rVV10 relaxation of a molecule in VASP, with the learned potential PET-MAD choosing the steps, 2 runs (3 atoms): 54 to 62 s each on 8 vCPUs (AMD EPYC, Intel Xeon).", "r²SCAN+rVV10 single point of a molecule in VASP, after a rough start in RPBE, 2 runs (3 atoms): 107 to 128 s each on 8 vCPUs (AMD EPYC).", "rev-vdW-DF2 single point of a molecule in VASP, after a rough start in RPBE, 2 runs (3 atoms): 76 to 77 s each on 8 vCPUs (AMD EPYC).", "RPBE single point of a molecule in VASP, after a rough start in RPBE, 2 runs (3 atoms): 46 to 59 s each on 8 vCPUs (AMD EPYC).", "HSE06-D3(BJ) single point of a molecule in VASP, after a rough start in RPBE, 2 runs (3 atoms): 65 to 79 s each on 8 vCPUs (AMD EPYC).", "rev-vdW-DF2 single point in VASP, after a rough start in RPBE, 4 runs (77 to 80 atoms): 242 to 904 s each on 16 vCPUs (AMD EPYC, Intel Xeon).", "RPBE single point in VASP, after a rough start in RPBE, 4 runs (77 to 80 atoms): 241 to 601 s each on 16 vCPUs (AMD EPYC, Intel Xeon).", "HSE06-D3(BJ) single point in VASP, after a rough start in RPBE, 4 runs (77 to 80 atoms): 999 to 2,867 s each on 32 vCPUs (AMD EPYC, Intel Xeon).", "r²SCAN+rVV10 force constants by finite differences in VASP, 4 runs (77 to 80 atoms): 6,714 to 9,054 s each on 32 vCPUs (AMD EPYC, Intel Xeon).", "r²SCAN+rVV10 force constants by finite differences in VASP, 2 runs (3 atoms): 348 to 439 s each on 8 vCPUs (AMD EPYC)."]}